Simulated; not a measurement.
{"formula": "Sr2CrSnO6", "space_group": "C2/m", "property": "Bader charges", "method": {"name": "r²SCAN+U (U = 1 eV on Cr), with Bader's analysis of the density", "program": "our DFT code", "known_error": "In our tests on over 100 crystals, our DFT code's and VASP's mean charges of an element differed by 0.01 e in the median, and by about 0.3 e at most, in perchlorates, where our DFT code's match a calculation with all the electrons."}, "notes": ["A Bader charge is not an oxidation state: in a salt it's usually smaller, and in an alloy it also counts how the atoms share the space.", "Our own script averages the atoms' charges, and gives any maximum of the density on a bond between two like atoms of a non-metal or metalloid to those atoms.", "The values leave out spin–orbit coupling.", "The remaining notes are on the crystal's structure and ground state.", "r²SCAN+U can choose the wrong magnetic order, or give one to a crystal that really has none.", "With a U, an order of the d orbitals can distort a crystal far more than it really does."], "structure": {"cell": {"a": 9.666, "b": 5.528, "c": 5.58, "beta": 124.83}, "sites": [["Sr", "4i", 0.2509, 0, 0.7535], ["Cr", "2a", 0, 0, 0], ["Sn", "2d", 0, 0.5, 0.5], ["O", "4i", 0.2466, 0, 0.298], ["O", "8j", 0.0268, 0.241, 0.7879]], "relaxed_in": "r²SCAN+U (U = 1 eV on Cr)", "starting_structure": "a calculated one from the Alexandria database"}, "values": {"mean_charges_e": {"Sr": 1.63, "Cr": 2.12, "Sn": 2.58, "O": -1.32}, "mean_basin_volumes_Å3": {"Sr": 15.5, "Cr": 6.7, "Sn": 9.3, "O": 12.6}}, "ground_state": {"method": "r²SCAN+U", "program": "our DFT code", "energy_above_hull_meV_per_atom": 51, "magnetic_order": "ferromagnetic"}, "notes_on_the_results": {"notes": ["The remaining notes are on the crystal's structure and ground state.", "The crystal's relaxation began in space group Fm-3m with 10 atoms in the primitive cell, and didn't keep that symmetry.", "In our tests on oxides of tetravalent or pentavalent Cr, so narrow a gap in r²SCAN with a U was typically a quarter of HSE06's. So it may be several times too narrow, though the only one that we could set against measurement was too wide."]}, "run_times": {"this_property": ["Our DFT code, r²SCAN+U single point with Bader charges (20 atoms, 200 k-points, spin-polarised): 46 s on 16 vCPUs (AMD EPYC)."]}}